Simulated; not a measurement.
{"formula": "NiPd4ZnGa2", "space_group": "P4/mmm", "property": "relaxed structure and formation energy", "method": {"name": "r²SCAN", "program": "dft", "known_error": "On magnetic metals in our tests, it missed measured formation enthalpies by 0.08 eV per atom and volumes by 2% on average. Its competing phases and elements may have used any of our builds. Put on one zero, their energies agreed within 0.13 meV per atom in nine of ten, but about one magnetic run in fifty ended in another state."}, "notes": ["DFT took every step of the relaxation. No distortion of lower symmetry was looked for, except any that an order of spins or orbitals brings, so the crystal may be unstable against one.", "The hull is built from a list of measured and predicted phases of these elements, in the same method. Most of those were relaxed by a learned potential and then loosely by DFT, which in a few left the potential's cell as it was.", "In our tests the cohesive energies of 22 transition metals missed by 0.4 eV per atom on average, and a compound carries its elements' errors in proportion.", "The states at the Fermi level are averaged over about 0.1 eV.", "A label such as Ga1 counts that element's sites, in the structure's order.", "Our list of phases has no other structure of this formula, so none was compared."], "caution": "Some of these results are doubtful; see the notes after them.", "structure": {"cell": {"a": 4.394, "c": 5.717}, "sites": [["Ni", "1a", 0, 0, 0], ["Pd", "4i", 0, 0.5, 0.2484], ["Zn", "1d", 0.5, 0.5, 0.5], ["Ga", "1b", 0, 0, 0.5], ["Ga", "1c", 0.5, 0.5, 0]], "relaxed_in": "r²SCAN", "before_relaxation": {"source": "a calculated one from the Open Quantum Materials Database", "space_group": "P4/mmm", "cell": {"a": 4.333, "c": 6.064}, "sites": [["Ni", "1a", 0, 0, 0], ["Pd", "4i", 0, 0.5, 0.2492], ["Zn", "1d", 0.5, 0.5, 0.5], ["Ga", "1b", 0, 0, 0.5], ["Ga", "1c", 0.5, 0.5, 0]]}}, "values": {"formation_energy_eV_per_atom": -0.493, "energy_above_hull_meV_per_atom": 81, "cohesive_energy_eV_per_atom": 4.02, "band_gap_eV": 0.0, "states_at_fermi_level_per_eV_per_atom": 0.42, "unenhanced_sommerfeld_coefficient_mJ_per_K2_per_mol_of_atoms": 0.98, "density_g_per_cm3": 10.37, "volume_Å3_per_atom": 13.8, "magnetic_order": "ferromagnetic", "kind_of_order_is_decided_in_this_method": false, "dimensions_of_bonding": 3, "is_polar": false, "nearest_neighbours_Å": {"Ni–Pd": 2.62, "Pd–Ga": 2.62, "Pd–Zn": 2.63}, "neighbours": {"Ni": "8 Pd at 2.62 Å and 2 Ga at 2.86 Å", "Pd": "2 Ni at 2.62 Å, 4 Ga (2 at 2.62 and 2 at 2.63 Å), 2 Zn at 2.63 Å and 2 Pd at 2.84 and 2.88 Å", "Zn": "8 Pd at 2.63 Å and 2 Ga at 2.86 Å", "Ga1": "8 Pd at 2.63 Å and 2 Ni at 2.86 Å", "Ga2": "8 Pd at 2.62 Å and 2 Zn at 2.86 Å"}, "lowest_mixture_of_other_formulas": [{"formula": "Pd2Ga", "space_group": "Pnma", "share_of_atoms": 0.562, "formation_energy_eV_per_atom": -0.645, "structure_is_from": "the Materials Project"}, {"formula": "PdZn", "space_group": "P4/mmm", "share_of_atoms": 0.25, "formation_energy_eV_per_atom": -0.596, "structure_is_from": "the Materials Project"}, {"formula": "Ni2Ga", "space_group": "Pmma", "share_of_atoms": 0.188, "formation_energy_eV_per_atom": -0.333, "structure_is_by_analogy": true}], "energy_above_that_mixture_meV_per_atom": 81, "lower_form_from_a_second_start": {"space_group": "P4/mmm", "cell": {"a": 3.993, "c": 6.912}, "sites": [["Ni", "1a", 0, 0, 0], ["Pd", "4i", 0, 0.5, 0.2504], ["Zn", "1d", 0.5, 0.5, 0.5], ["Ga", "1b", 0, 0, 0.5], ["Ga", "1c", 0.5, 0.5, 0]]}}, "notes_on_the_results": {"notes": ["A second start reached a lower form with another magnetic state, so the kind of order isn't decided.", "Started from a learned potential's guess instead, DFT relaxes the crystal into another form, with space group P4/mmm and 13.77 Å³ per atom, which is 20 meV per atom lower, and which the energy above the hull doesn't count. That form has no moments.", "Neighbours in that form: Ni has 8 Pd at 2.64 Å and 4 Ga at 2.82 Å [cuboctahedron]. Pd has 2 Zn at 2.64 Å, 4 Ga at 2.64 Å, 2 Ni at 2.64 Å and 4 Pd at 2.82 Å [cuboctahedron]. Zn has 8 Pd at 2.64 Å and 4 Ga at 2.82 Å [cuboctahedron]. Ga1 has 8 Pd at 2.64 Å and 4 Zn at 2.82 Å [cuboctahedron]. Ga2 has 8 Pd at 2.64 Å and 4 Ni at 2.82 Å [cuboctahedron]. The shortest Ni–Ni distance is 3.99 Å, Zn–Zn 3.99 Å and Ga–Ga 3.99 Å.", "The other values and the later notes are of the crystal, and not of that form.", "The formation energy is relative to ferromagnetic fcc Ni, fcc Pd (ferromagnetic in r²SCAN, unlike the real metal; the moments lower that metal by about 10 meV per Pd atom), hcp Zn and α-Ga.", "The magnetic order is undecided, since the lowest states are too close to rank with confidence. DFT often gives a metal weak moments that the real one lacks, so this one's may not be real."]}, "run_times": {"relaxation_and_ground_state": ["The learned potential PET-OMat, first guess at the structure, which DFT may not use (8 atoms): 10 s on 4 vCPUs (AMD EPYC).", "r²SCAN single point, 24 runs: from 6 s (8 atoms, 294 k-points, light settings) to 27 s (8 atoms, 768 k-points, spin-polarised) on 4 vCPUs (AMD EPYC), summing to 5.5 min.", "r²SCAN single point, 5 runs (16 atoms, spin-polarised): from 15 s (144 k-points, light settings) to 59 s (150 k-points, light settings) on 16 vCPUs, summing to 2.2 min.", "r²SCAN relaxation, 3 runs (8 atoms): from 13 s (360 k-points, 4 steps) to 16 s (384 k-points, 6 steps) on 4 vCPUs (AMD EPYC), summing to 44 s.", "r²SCAN relaxation, 3 runs: from 11 s (8 atoms, 810 k-points, 5 steps) to 37 s (16 atoms, 384 k-points, spin-polarised, 4 steps) on 16 vCPUs (AMD EPYC), summing to 67 s.", "r²SCAN single point with band energies (8 atoms, 768 k-points, bands at 207 k-points, spin-polarised): 14 s on 16 vCPUs (AMD EPYC).", "Together these used 82 vCPU-minutes."]}}